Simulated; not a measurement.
{"formula": "CaAu4Zn2Sn", "space_group": "R-3m", "property": "relaxed structure and formation energy", "method": {"name": "r²SCAN", "program": "dft", "known_error": "On alloys and other crystals with few anions or none in our tests, it missed measured formation enthalpies by 0.05 eV per atom and volumes by 1.5% on average. Its competing phases and elements may have used any of our builds. Put on one zero, their energies agreed within 0.13 meV per atom in nine of ten, but about one magnetic run in fifty ended in another state."}, "notes": ["A learned potential took the relaxation's first steps, and DFT finished it. No distortion of lower symmetry was looked for, except any that an order of spins or orbitals brings, so the crystal may be unstable against one.", "The values with spin–orbit coupling rest on a further run, with no atom moved. All the others leave it out.", "The hull is built from a list of measured and predicted phases of these elements, in the same method. Most of those were relaxed by a learned potential and then loosely by DFT, which in a few left the potential's cell as it was.", "In our tests the cohesive energies of 22 transition metals missed by 0.4 eV per atom on average, and a compound carries its elements' errors in proportion.", "The states at the Fermi level are averaged over about 0.1 eV.", "A label such as Au1 counts that element's sites, in the structure's order.", "The formation energy is relative to fcc Ca, fcc Au, hcp Zn and grey Sn.", "Our list of phases has no other structure of this formula, so none was compared.", "r²SCAN puts grey tin, the reference for Sn, about 0.1 eV per atom too far below white tin, the metal (against the real difference in Mehl et al., arXiv:2010.07168). So a metal's formation energy can be about 0.1 eV too high for each Sn atom, as our fit to measured intermetallics also finds, with a wide scatter. That changes its energy above the hull only where elemental Sn is a competing phase."], "values": {"formation_energy_eV_per_atom": -0.349, "energy_above_hull_meV_per_atom": 93, "cohesive_energy_eV_per_atom": 3.1, "band_gap_eV": 0.0, "states_at_fermi_level_per_eV_per_atom": 0.39, "unenhanced_sommerfeld_coefficient_mJ_per_K2_per_mol_of_atoms": 0.91, "density_g_per_cm3": 11.01, "volume_Å3_per_atom": 20.32, "magnetic_order": "none", "formation_energy_with_spin_orbit_eV_per_atom": -0.349, "band_gap_with_spin_orbit_eV": 0.0, "states_at_fermi_level_with_spin_orbit_per_eV_per_atom": 0.41, "dimensions_of_bonding": 3, "is_polar": false, "nearest_neighbours_Å": {"Au–Zn": 2.57, "Au–Sn": 2.93, "Ca–Au": 3.12}, "neighbours": {"Ca": "8 Au (6 at 3.12 and 2 at 3.42 Å) and 6 Zn at 3.41 Å", "Au1": "3 Zn at 2.76 Å, 3 Sn at 2.93 Å, 3 Au at 2.98 Å and 1 Ca at 3.42 Å", "Au2": "3 Zn at 2.57 Å, 3 Au at 2.98 Å, 1 Sn at 3.09 Å and 3 Ca at 3.12 Å", "Zn": "6 Au (3 at 2.57 and 3 at 2.76 Å) and 3 Ca at 3.41 Å", "Sn": "8 Au (6 at 2.93 and 2 at 3.09 Å)"}, "shortest_distances_of_other_pairs_Å": {"Zn–Sn": 3.64}, "lowest_mixture_of_other_formulas": [{"formula": "CaAu4Zn2", "space_group": "I4/mmm", "share_of_atoms": 0.438, "formation_energy_eV_per_atom": -0.497, "structure_is_by_analogy": true}, {"formula": "AuZn", "space_group": "P2_13", "share_of_atoms": 0.25, "formation_energy_eV_per_atom": -0.232, "structure_is_by_analogy": true}, {"formula": "CaAuSn", "space_group": "Pnma", "share_of_atoms": 0.188, "formation_energy_eV_per_atom": -0.802, "structure_is_from": "the Materials Project"}, {"formula": "AuSn", "space_group": "P6_3/mmc", "share_of_atoms": 0.125, "formation_energy_eV_per_atom": -0.13, "structure_is_from": "the Materials Project"}], "energy_above_that_mixture_meV_per_atom": 93}, "structure": {"cell": {"a": 4.368, "c": 29.508}, "sites": [["Ca", "3a", 0, 0, 0], ["Au", "6c", 0, 0, 0.1158], ["Au", "6c", 0, 0, 0.3953], ["Zn", "6c", 0, 0, 0.2554], ["Sn", "3b", 0, 0, 0.5]], "relaxed_in": "r²SCAN", "before_relaxation": {"source": "a calculated one from the Alexandria database", "space_group": "R-3m", "cell": {"a": 4.454, "c": 29.196}, "sites": [["Ca", "3a", 0, 0, 0], ["Au", "6c", 0, 0, 0.1157], ["Au", "6c", 0, 0, 0.3937], ["Zn", "6c", 0, 0, 0.2552], ["Sn", "3b", 0, 0, 0.5]]}}, "notes_on_the_results": {"notes": ["The AuZn in the mixture lies 10 meV per atom below a measured form, which is in space group Pm-3m (COD 1510322).", "No lower state came from starting with parallel spins."]}, "run_times": {"relaxation_and_ground_state": ["The learned potential PET-MAD, first guess at the structure, which DFT may not use (8 atoms): 11 s on 4 vCPUs (Intel Xeon).", "r²SCAN single point, 5 runs (8 atoms): from 8 s (242 k-points, light settings) to 20 s (722 k-points) on 4 vCPUs, summing to 63 s.", "r²SCAN relaxation (8 atoms, 338 k-points, 6 steps): 8 s on 16 vCPUs (AMD EPYC).", "r²SCAN single point with band energies (8 atoms, 338 k-points, bands at 156 k-points): 8 s on 16 vCPUs (AMD EPYC).", "r²SCAN single point with density of states (8 atoms, 121 k-points, 968-point k-mesh for the density of states): 15 s on 4 vCPUs (AMD EPYC).", "r²SCAN+SOC single point with density of states (8 atoms, 121 k-points, 968-point k-mesh for the density of states): 10 s on 16 vCPUs (AMD EPYC).", "Together these used 13 vCPU-minutes."]}}